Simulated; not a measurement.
{"formula": "Fr3PtO4", "space_group": "I4/mmm", "property": "electric field gradients and quadrupole couplings", "method": {"name": "r²SCAN", "program": "dft", "known_error": "In our tests on 74 crystals, none a known magnet or with a U, 83 quadrupole couplings lay typically 10% from the measured ones, but small ones can be far off, and in four salts with nearly degenerate d orbitals Fe's Mössbauer splittings were mostly 1.6 to 3 times too large."}, "notes": ["The gradients are for atoms at rest. Vzz is the tensor's principal value of largest size. A coupling is the size of eQVzz/h, for the isotope's tabulated quadrupole moment Q (Stone, IAEA, INDC(NDS)-0833, 2021). A site's number counts its element's sites in the structure's order.", "Spin–orbit coupling is left out, which can move the gradients at and beside Pt. In our tests it moved some heavy elements' by next to nothing, and Bi's in Bi₂Se₃ by over half.", "We haven't compared a gradient at Fr1 and Fr2 with measurement, so the known error doesn't cover it.", "The gradients are those of the magnetic state, whose order, uneven filling of the orbitals or slight distortion can give a site a gradient or an asymmetry that the structure's symmetry forbids. Where it makes a site's atoms differ, the largest is given. An NQR line leaves out the hyperfine field of that order, which would split it.", "The remaining notes are on the crystal's structure and ground state.", "Nearly all the compounds of Fr from which the hull is built are copies of like elements' compounds, so a missing competing phase is likelier than usual.", "The magnetic orders were compared without spin–orbit coupling, which is strong on Pt, and can change which is lowest.", "r²SCAN can choose the wrong magnetic order, or give one to a crystal that really has none."], "caution": "The crystal's structure or ground state is in some doubt; see the notes after the results.", "values": {"sites": {"Fr1": {"Vzz_1e21_V_per_m2": 32.9, "asymmetry": 0.0}, "Fr2": {"Vzz_1e21_V_per_m2": -5.56, "asymmetry": 0.0}, "Pt": {"Vzz_1e21_V_per_m2": null}, "O": {"Vzz_1e21_V_per_m2": -8.78, "asymmetry": 0.05, "Vzz_axis": "at right angles to c", "isotope": "17O", "quadrupole_coupling_size_MHz": 5.43, "highest_NQR_line_MHz": 1.63}}}, "structure": {"cell": {"a": 6.982, "c": 8.053}, "sites": [["Fr", "2a", 0, 0, 0], ["Fr", "4d", 0, 0.5, 0.25], ["Pt", "2b", 0, 0, 0.5], ["O", "8h", 0.3087, 0.3087, 0]], "relaxed_in": "r²SCAN", "starting_structure": "a guess, made by putting other elements into another crystal's structure, with its cell estimated from like compounds, by learned potentials and a fit to DFT's volumes"}, "ground_state": {"method": "r²SCAN", "program": "dft", "energy_above_hull_meV_per_atom": 0, "magnetic_order": "antiferromagnetic"}, "notes_on_the_results": {"notes": ["In 10²¹ V/m², Vzz comes out as +43.7 (asymmetry 0.00) at Pt. That isn't given as a value, since it's what is left of large parts that cancel, on which our codes have disagreed.", "Among the atoms of O, Vzz lies along 2 different directions.", "By Löwdin's projections, O's p orbital along the axis of Vzz holds 1.80 electrons, and the two across it 1.60 each on average. These counts move charge from anions to cations, so they compare only between sites with like neighbours, and to about 0.03 electron. In our tests an imbalance of under 0.2 electron followed the gradient poorly.", "The remaining notes are on the crystal's structure and ground state.", "Without a U, the gap in r²SCAN of a compound with moments on an open d shell can be several times too narrow."]}, "run_times": {"this_property": ["r²SCAN single point with electric field gradients (16 atoms, 96 k-points, spin-polarised): 64 s on 4 vCPUs (Intel Xeon).", "r²SCAN single point (16 atoms, 96 k-points, spin-polarised): 1.8 min on 4 vCPUs (Intel Xeon).", "Together these used 12 vCPU-minutes."]}}